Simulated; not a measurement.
{"formula": "CaMgHgF6", "space_group": "P4_2nm", "property": "orbital make-up of the electronic states", "method": {"name": "r²SCAN, with Löwdin's projections of the states", "program": "our DFT code", "known_error": "In our tests on 61 crystals, our DFT code and VASP agreed within 0.05 eV on a centre and 1 point on a share nine times in ten, but another choice of orbitals often changes a share by 10 to 60% of itself, and typically moves a centre by 0.1 eV, or by 0.3 for an early metal's d and 0.7 for a metal's p."}, "notes": ["Our DFT code projects the states on free atoms' orbitals, made orthogonal by Löwdin's method, and our own script averages over energy, so counts and shares are approximate.", "A shell's centre is the mean energy of the middle 80% of its filled states, over all its element's atoms, and its marks are the means around their 10% and 90% points. Its count includes its share of the bonds, so a formally empty shell has one too.", "What a shell has below the lowest energy that is counted, as in the 2s bands of N, O and F, is left out, so its count can be short.", "Energies are from the valence-band top, and states are counted down to −12 eV, or −17 for Hg 5d. A shell may have gaps between its marks, so its centre is a mean and needn't be a level. Weight in a distant band can pull a mark far out, and the centre too.", "The shares of the highest filled and the lowest empty state are means over any states that are degenerate with them. Those within 0.3 eV can differ, since a flatter band nearby can outweigh that state.", "The empty d shell of Ca is projected on for the shares, and not for the counts.", "The d shell of Ca is wide enough to take in part of the neighbours' states, so its weight in the filled states can be too high.", "These states are calculated without spin–orbit coupling, which would split Hg 5d.", "The remaining notes are on the crystal's structure and ground state.", "The gap of a halide in r²SCAN is typically 25 to 35% too narrow, by our tests.", "With spin–orbit coupling a gap in r²SCAN is usually too narrow, so it needn't be nearer the real one than the gap without."], "caution": "Some of these results are doubtful; see the notes after them.", "values": {"filled_shells": {"Hg 5d": {"electrons_per_atom": 9.9, "centre_eV": -3.5, "lower_mark_eV": -4.7, "upper_mark_eV": -0.6}, "F 2p": {"electrons_per_atom": 5.8, "centre_eV": -2.13, "lower_mark_eV": -3.9, "upper_mark_eV": -0.9}}, "shares_within_0.3_eV_of_the_valence_band_top_percent": {"F 2p": 66, "Hg 5d": 32, "the rest": 1}, "shares_within_0.3_eV_of_the_conduction_band_bottom_percent": {"F 2p": 16, "the rest": 84}, "shares_of_the_highest_filled_state_percent": {"F 2p": 66, "Hg 5d": 32, "the rest": 1}, "shares_of_the_lowest_empty_state_percent": {"F 2p": 13, "the rest": 86}}, "structure": {"cell": {"a": 5.02, "c": 10.211}, "sites": [["Ca", "2a", 0, 0, 0], ["Mg", "2a", 0, 0, 0.3353], ["Hg", "2a", 0, 0, 0.6692], ["F", "4c", 0.1816, 0.1816, 0.1839], ["F", "4c", 0.1869, 0.1869, 0.4815], ["F", "4c", 0.2187, 0.2187, 0.8392]], "relaxed_in": "r²SCAN", "starting_structure": "a calculated one from the Alexandria database"}, "ground_state": {"method": "r²SCAN", "program": "our DFT code", "energy_above_hull_meV_per_atom": 61, "magnetic_order": "none"}, "notes_on_the_results": {"notes": ["The rest of the states lies in shells that aren't named, such as most elements' outer s, or in no orbital, as between the atoms. At the conduction-band bottom it is so large that the named shells are a poor description. Most metals' empty p shells aren't projected on, so their neighbours' counts and shares take in part of that weight."]}, "run_times": {"this_property": ["Our DFT code, r²SCAN single point with density of states, 2 runs (18 atoms, 75 k-points, 726-point k-mesh for the density of states): 16 to 28 s each on 16 vCPUs.", "Of these, the runs added for the analysis of the shells (methods run: r²SCAN) used 4.3 vCPU-minutes.", "Of these, the runs added for the analysis of the band edges (methods run: r²SCAN) used 7.5 vCPU-minutes.", "A calculation may also rest on runs that weren't added for it."]}}